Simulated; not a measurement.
{"formula": "Cs2TeOF4", "space_group": "Cmcm", "property": "band gap", "method": {"name": "HSE06, without phonons or spin–orbit coupling, but for the values that name the coupling", "program": "dft"}, "notes": ["HSE06's band edges were sought on its k-mesh, at points where the ground state's bands lie at or near their edges, and where its own levels pointed to a narrower gap. So a place that symmetry doesn't fix is usually taken from those bands, and is only rough.", "The change that spin–orbit coupling makes to the gap is from HSE06 made self-consistent with it.", "Coordinates of k are in the reciprocal axes of the conventional cell."], "values": {"band_gap_eV": 6.66, "gap_type": "indirect, but nearly direct", "valence_top_at": "zone-boundary point k = (0.5, 0.5, 0)", "conduction_bottom_at": "near k = (0, 0.98, 0.26)", "least_direct_gap_eV": 6.69, "least_direct_gap_at": "near k = (0, 0.98, 0.26)", "band_gap_with_spin_orbit_eV": 6.57, "least_direct_gap_with_spin_orbit_eV": 6.6}, "structure": {"cell": {"a": 6.692, "b": 14.465, "c": 7.241}, "sites": [["Cs", "4c", 0, 0.0597, 0.25], ["Cs", "4c", 0, 0.741, 0.25], ["Te", "4c", 0, 0.3927, 0.25], ["O", "4c", 0, 0.2684, 0.25], ["F", "16h", 0.2242, 0.3901, 0.0507]], "relaxed_in": "r²SCAN", "starting_structure": "a measured one from the Crystallography Open Database"}, "ground_state": {"method": "r²SCAN", "program": "dft", "energy_above_hull_meV_per_atom": 0, "band_gap_eV": 5.7, "band_gap_with_spin_orbit_eV": 5.61, "magnetic_order": "none"}, "notes_on_the_results": {"on_the_method": {"known_error": "In our tests on 19 crystals other than halides to which it gave over 6 eV, HSE06 missed the measured gap, mostly an edge of absorption, by 0.65 eV on average, and was usually too narrow."}}, "run_times": {"this_property": ["HSE06 single point with band energies, 2 runs (16 atoms, 3×3×3 k-mesh): 23 s (bands at 7 k-points) and 27 s (bands at 3 k-points) on 16 vCPUs (AMD EPYC).", "HSE06+SOC single point with band energies (16 atoms, 3×3×3 k-mesh, bands at 3 k-points): 1.8 min on 32 vCPUs (AMD EPYC).", "Together these used 70 vCPU-minutes."]}}